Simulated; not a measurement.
{"material": "Pm-3m TiTc(100) on Fm-3m TaC(100)", "family": "joints between two conductors", "design": {"substrate": "TaC", "film": "TiTc", "fit": 1}, "method": "One abrupt interface between two stoichiometric slabs in vacuum, at 0 K, with the film strained to the substrate. Indices are on the axes of each space group's standard setting. Each crystal was relaxed beforehand in r²SCAN+rVV10 in VASP. The learned potential PET-MAD ranked its faces and endings, and with D3 chose the arrangement, and but for magnetic metals and some other magnets set the film's thinning and inner displacements and each slab's far face, which DFT holds as they are. r²SCAN+rVV10 in our DFT code (PAW, 480 eV, dipole correction) relaxed up to 6 Å on each side of the interface, and the same atoms of each slab alone, for up to three pairs of endings. The values are those of the pair with the highest work of separation less the cost of its two cuts, which is the potential's less what the bare slabs gain in DFT.", "check_against_measurements": {"summary": "The works were compared with published values for 30 pairs. The 6 pairs of solid elements, whose values rest on estimated surface energies, were 0.27 J/m² off (root mean square), but the 24 of a metal on a carbide, nitride or boride, mostly measured as liquid drops and then raised by 28% (the median by which the solid metals' calculated surface energies exceed their liquids' measured surface tensions), were 1.3 J/m² too high on average, and their differences hardly beat predicting none (1.15 against 1.26 J/m²). The work functions of 41 faces, nearly all of elements, were 0.31 eV off, and 0.11 eV too low on average. Works between other compounds, and the distance, are unchecked. About a fifth of the library was added after this comparison: most of its magnets, ordered alloys and semimetals, every crystal of over 24 atoms, and those with Pr, Nd or a noble gas.", "properties": {"work of separation": {"bar": "missed, with an error in a change of 1.18 J/m², against a bar of 0.45 and 1.44 for predicting no change", "least_change_taken_as_resolved": "1.45 J/m²"}, "contact potential": {"bar": "missed, with an error in a change of 0.41 eV, against a bar of 0.30 and 0.82 for predicting no change", "least_change_taken_as_resolved": "0.45 eV"}}}, "warnings": ["Nothing tests how far the two crystals would react in time, or whether this interface could be grown. Other faces, endings or oxygen contents can give very different values."], "substrate": {"formula": "TaC", "space_group": "Fm-3m", "lattice_lengths_A": [4.455, 4.455, 4.455], "face": "(100)", "cells_in_the_ending": 1, "outer_planes_before_relaxing": "TaC, TaC at 2.2 Å", "on_the_relaxed_bare_face": "each element's outermost atom lies at a depth of 0.0 Å for C and 0.2 Å for Ta", "bare_work_function_eV": 3.63}, "film": {"formula": "TiTc", "space_group": "Pm-3m", "lattice_lengths_A": [3.088, 3.088, 3.088], "face": "(100)", "cells_in_the_ending": 1, "outer_planes_before_relaxing": "Tc, Ti at 1.5 Å", "on_the_relaxed_bare_face": "each element's outermost atom lies at a depth of 0.0 Å for Tc and 1.3 Å for Ti", "note": "The lattice lengths are the unstrained crystal's, and the bare levels the strained film's.", "bare_work_function_eV": 4.09}, "fit": "1 cell of TiTc(100) on 1 of TaC(100), with [001] along [011], in 9.9 Å² and 20 atoms; the film is strained by +2.0% and +2.0% in the plane and −1.3% along its normal", "values": {"work_of_separation_J_per_m2": 6.02, "shortest_distance_across_A": 2.02, "contact_potential_eV": 0.46}, "standard_errors": {}, "definitions": {"work_of_separation_J_per_m2": "The energy to part the interface into two relaxed slabs, with the film still strained.", "shortest_distance_across_A": "The shortest distance between an atom of the substrate and one of the film.", "contact_potential_eV": "The film's work function less the substrate's, on the bare faces that join."}, "search": ["the learned potential PET-MAD, with D3's dispersion, relaxed 32 placings of 2 pairs of endings, and has a work of separation of 6.23 J/m² for this one", "TaC ends, before relaxing and in one cell of its face, in TaC, TaC at 2.2 Å", "TiTc ends, before relaxing and in one cell of its face, in Tc, Ti at 1.5 Å"], "other_endings": ["in the same DFT with TiTc ending in Ti, Tc at 1.5 Å, which ranks 1.57 J/m² behind: contact potential −0.29 eV and work of separation 4.46 J/m², with a bare work function of 3.34 eV for TiTc and Ti–C nearest across (its joined cell's furthest atom, of Ti, moved 0.14 Å)"], "bonding": "shortest distance across 2.02 Å (Tc–C, the film's atom first); contacts within 1.17 times their covalent radii and 0.7 Å of both atoms' shortest: Tc–C 10.1 per nm² at 2.02 Å, Ti–Ta 10.1 per nm² at 3.38 Å", "structure": {"cell_A": [[3.15, 0.0, 0.0], [0.0, 3.15, 0.0], [0.0, 0.0, 38.4]], "symbols": "Ta C Ta C Ta C Ta C Ta C Ta C Ti Tc Ti Tc Ti Tc Ti Tc", "substrate_atoms": 12, "positions_from_the_learned_potential_A": [[1.58, 1.58, 7.64], [0.0, 0.0, 7.41], [0.0, 3.15, 9.77], [1.58, 1.58, 9.69], [1.58, 1.58, 11.94], [3.15, -0.0, 11.94], [3.15, 3.15, 14.13], [1.57, 1.57, 14.18], [1.58, 1.57, 16.43], [0.0, 3.15, 16.41], [0.0, 3.15, 18.71], [1.57, 1.57, 18.53], [0.01, 3.14, 30.99], [1.58, 1.57, 29.73], [0.01, 3.15, 28.09], [1.58, 1.57, 26.62], [0.0, 3.15, 25.09], [1.58, 1.57, 23.57], [3.15, 3.14, 22.04], [1.57, 1.57, 20.56]], "relaxed_positions_A": [[1.58, 1.58, 7.64], [0.0, 0.0, 7.41], [0.0, 3.15, 9.77], [1.58, 1.58, 9.69], [1.58, 1.58, 11.94], [3.15, 0.0, 11.94], [3.15, 3.15, 14.12], [1.57, 1.57, 14.17], [1.58, 1.57, 16.42], [-0.0, 3.15, 16.4], [-0.0, 3.15, 18.64], [1.57, 1.57, 18.53], [0.01, 3.15, 30.98], [1.58, 1.57, 29.73], [0.0, 3.15, 28.08], [1.58, 1.57, 26.62], [0.0, 3.15, 25.07], [1.58, 1.57, 23.57], [3.15, 3.15, 22.02], [1.57, 1.57, 20.55]], "largest_force_eV_per_A": 0.018}, "run_times": ["structure search with the learned potential PET-MAD and D3 (20 atoms): 75 s on 16 vCPUs (Intel Xeon).", "r²SCAN+rVV10 relaxation of a slab in our DFT code, 5 runs (8 to 20 atoms): 12 to 60 s each on 16 vCPUs (AMD EPYC, Intel Xeon).", "r²SCAN+rVV10 single point of a slab in our DFT code, 5 runs (8 to 20 atoms): 7 to 54 s each on 16 vCPUs (AMD EPYC, Intel Xeon)."]}